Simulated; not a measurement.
{"formula": "SrCuInS3", "space_group": "Cmcm", "property": "relaxed structure and formation energy", "method": {"name": "r²SCAN", "program": "dft", "known_error": "On compounds other than oxides and halides in our tests, it missed measured formation enthalpies by 0.06 eV per atom and volumes by 1.6% on average. Its competing phases and elements may have used any of our builds. Put on one zero, their energies agreed within 0.13 meV per atom in nine of ten, but about one magnetic run in fifty ended in another state."}, "notes": ["A learned potential took the relaxation's first steps, and DFT finished it. No distortion of lower symmetry was looked for, except any that an order of spins or orbitals brings, so the crystal may be unstable against one.", "The hull is built from a list of measured and predicted phases of these elements, in the same method. Most of those were relaxed by a learned potential and then loosely by DFT, which in a few left the potential's cell as it was.", "In our tests the cohesive energies of 22 transition metals missed by 0.4 eV per atom on average, and a compound carries its elements' errors in proportion.", "A label such as S1 counts that element's sites, in the structure's order.", "Our list of phases has no other structure of this formula, so none was compared.", "r²SCAN puts Cu's and Ag's filled d levels too high, so such a compound's gap is typically 0.6 to 1.1 eV too narrow, and can close."], "structure": {"cell": {"a": 3.885, "b": 12.724, "c": 10.121}, "sites": [["Sr", "4c", 0, 0.2516, 0.25], ["Cu", "4c", 0, 0.534, 0.25], ["In", "4a", 0, 0, 0], ["S", "4c", 0, 0.9277, 0.25], ["S", "8f", 0, 0.3659, 0.5573]], "relaxed_in": "r²SCAN", "before_relaxation": {"source": "a calculated one from the Alexandria database", "space_group": "Cmcm", "cell": {"a": 3.908, "b": 12.764, "c": 10.233}, "sites": [["Sr", "4c", 0, 0.2512, 0.25], ["Cu", "4c", 0, 0.5342, 0.25], ["In", "4a", 0, 0, 0], ["S", "4c", 0, 0.9271, 0.25], ["S", "8f", 0, 0.3654, 0.5578]]}}, "values": {"formation_energy_eV_per_atom": -1.17, "energy_above_hull_meV_per_atom": 79, "cohesive_energy_eV_per_atom": 3.99, "band_gap_eV": 0.84, "gap_is_direct": true, "least_direct_gap_eV": 0.84, "density_g_per_cm3": 4.81, "volume_Å3_per_atom": 20.84, "magnetic_order": "none", "dimensions_of_bonding": 3, "is_polar": false, "nearest_neighbours_Å": {"Cu–S": 2.33, "In–S": 2.65, "Sr–S": 2.96}, "neighbours": {"Sr": "8 S (2 at 2.96, 4 at 3.13 and 2 at 3.43 Å) and 2 Cu at 3.38 Å", "Cu": "4 S (2 at 2.33 and 2 at 2.37 Å) [CuS₄ tetrahedron]", "In": "6 S (4 at 2.65 and 2 at 2.69 Å) [InS₆ octahedron, angles 86 to 94°]", "S1": "2 Cu at 2.37 Å (110° apart), 2 In at 2.69 Å and 2 Sr at 2.96 Å", "S2": "1 Cu at 2.33 Å, 2 In at 2.65 Å and 3 Sr (2 at 3.13 and 1 at 3.43 Å)"}, "shortest_distances_of_other_pairs_Å": {"Cu–In": 3.22, "Sr–Sr": 3.88, "Cu–Cu": 3.88, "In–In": 3.88}, "lowest_mixture_of_other_formulas": [{"formula": "CuInS2", "space_group": "I-42d", "share_of_atoms": 0.667, "formation_energy_eV_per_atom": -0.64, "structure_is_from": "the Materials Project"}, {"formula": "SrS", "space_group": "Fm-3m", "share_of_atoms": 0.333, "formation_energy_eV_per_atom": -2.464, "structure_is_from": "the Materials Project"}], "energy_above_that_mixture_meV_per_atom": 79}, "notes_on_the_results": {"notes": ["Through its 8 S, Sr shares faces with 2 Sr, edges with 4 Sr, 3 Cu and 6 In, and corners with 4 Cu and 4 In. Through its 4 S, Cu shares edges with 3 Sr and 4 In, and corners with 4 Sr and 2 Cu (Cu–S–Cu 110°). Through its 6 S, In shares edges with 6 Sr, 4 Cu and 2 In, and corners with 4 Sr and 2 In (In–S–In 140°).", "The formation energy is relative to fcc Sr (ferromagnetic in r²SCAN, unlike the real metal; the moments lower that metal by about 8 meV per Sr atom), fcc Cu, tetragonal In and orthorhombic S₈.", "No moments survive from a start with parallel spins.", "The band gap is direct, at Γ. The valence bands are as high at a point near k = (0, 0.33, 0), to within 0.01 eV. Here k is in the reciprocal axes of the conventional cell."]}, "run_times": {"relaxation_and_ground_state": ["The learned potential PET-MAD, first guess at the structure, which DFT may not use (12 atoms): 15 s on 4 vCPUs (AMD EPYC).", "r²SCAN single point, 3 runs (12 atoms): from 10 s (48 k-points, spin-polarised) to 10 s (180 k-points) on 4 vCPUs (AMD EPYC), summing to 30 s.", "r²SCAN relaxation (12 atoms, 80 k-points, 5 steps): 12 s on 16 vCPUs (Intel Xeon).", "r²SCAN single point with band energies (12 atoms, 96 k-points, bands at 119 k-points): 22 s on 16 vCPUs (AMD EPYC).", "r²SCAN single point with band energies (12 atoms, 96 k-points, bands at 12 k-points): 8 s on 4 vCPUs (AMD EPYC).", "Together these used 13 vCPU-minutes."]}}